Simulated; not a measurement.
{"formula": "Hf4Mn3Ni", "space_group": "P2/m", "property": "relaxed structure and formation energy", "method": {"name": "r²SCAN", "program": "dft", "known_error": "On magnetic metals in our tests, it missed measured formation enthalpies by 0.08 eV per atom and volumes by 2% on average. Its competing phases and elements may have used any of our builds. Put on one zero, their energies agreed within 0.13 meV per atom in nine of ten, but about one magnetic run in fifty ended in another state."}, "notes": ["A learned potential took the relaxation's first steps, and DFT finished it. No distortion of lower symmetry was looked for, except any that an order of spins or orbitals brings, so the crystal may be unstable against one.", "The values with spin–orbit coupling rest on a further run, with no atom moved and the spins started along c. All the others leave it out.", "The hull is built from a list of measured and predicted phases of these elements, in the same method. Most of those were relaxed by a learned potential and then loosely by DFT, which in a few left the potential's cell as it was.", "In our tests the cohesive energies of 22 transition metals missed by 0.4 eV per atom on average, and a compound carries its elements' errors in proportion.", "The states at the Fermi level are averaged over about 0.1 eV.", "A label such as Hf1 counts that element's sites, in the structure's order.", "The formation energy is relative to hcp Hf, antiferromagnetic δ-Mn (lower in r²SCAN than its usual form) and ferromagnetic fcc Ni.", "Our list of phases has no other structure of this formula, so none was compared.", "r²SCAN can give a metal moments that are too large, or that the real one lacks, and can choose the wrong order.", "r²SCAN's large moments on Mn made several metals' volumes over 5% too large in our tests."], "caution": "Some of these results are doubtful; see the notes after them.", "structure": {"cell": {"a": 4.77, "b": 3.106, "c": 9.435, "beta": 97.51}, "sites": [["Hf", "1a", 0, 0, 0], ["Hf", "1c", 0, 0, 0.5], ["Hf", "2m", 0.468, 0, 0.2617], ["Mn", "1e", 0.5, 0.5, 0], ["Mn", "2n", 0.0616, 0.5, 0.7605], ["Ni", "1h", 0.5, 0.5, 0.5]], "relaxed_in": "r²SCAN", "before_relaxation": {"source": "a calculated one from the Alexandria database", "space_group": "Pmmm", "cell": {"a": 3.186, "b": 4.49, "c": 8.845}, "sites": [["Hf", "1a", 0, 0, 0], ["Hf", "1c", 0, 0, 0.5], ["Hf", "2r", 0, 0.5, 0.2452], ["Mn", "1f", 0.5, 0.5, 0], ["Mn", "2s", 0.5, 0, 0.2541], ["Ni", "1h", 0.5, 0.5, 0.5]]}}, "values": {"formation_energy_eV_per_atom": -0.095, "energy_above_hull_meV_per_atom": 138, "cohesive_energy_eV_per_atom": 5.07, "band_gap_eV": 0.0, "states_at_fermi_level_per_eV_per_atom": 0.79, "unenhanced_sommerfeld_coefficient_mJ_per_K2_per_mol_of_atoms": 1.87, "density_g_per_cm3": 11.23, "volume_Å3_per_atom": 17.32, "magnetic_order": "antiferromagnetic", "kind_of_order_is_decided_in_this_method": true, "net_moment_μB_per_formula_unit": 0.0, "formation_energy_with_spin_orbit_eV_per_atom": -0.102, "band_gap_with_spin_orbit_eV": 0.0, "states_at_fermi_level_with_spin_orbit_per_eV_per_atom": 0.79, "dimensions_of_bonding": 3, "is_polar": false, "nearest_neighbours_Å": {"Hf–Ni": 2.72, "Hf–Mn": 2.76}, "neighbours": {"Hf1": "8 Mn (4 at 2.79 and 4 at 2.85 Å) and 4 Hf (2 at 3.10 and 2 at 3.11 Å) [cuboctahedron]", "Hf2": "4 Ni at 2.85 Å, 4 Mn at 2.89 Å and 6 Hf (2 at 3.11, 2 at 3.16 and 2 at 3.37 Å)", "Hf3": "2 Ni at 2.72 Å, 6 Mn (2 at 2.76, 2 at 2.94 and 2 at 2.95 Å) and 5 Hf at 3.10 to 3.37 Å", "Mn1": "8 Hf (4 at 2.85 and 4 at 2.94 Å) and 4 Mn (2 at 2.87 and 2 at 3.11 Å) [cuboctahedron]", "Mn2": "8 Hf at 2.76 to 2.95 Å and 3 Mn (1 at 2.87 and 2 at 3.11 Å)", "Ni": "8 Hf (4 at 2.72 and 4 at 2.85 Å) and 2 Ni at 3.11 Å"}, "shortest_distances_of_other_pairs_Å": {"Mn–Ni": 3.39}, "lowest_mixture_of_other_formulas": [{"formula": "HfMn2", "space_group": "P6_3/mmc", "share_of_atoms": 0.562, "formation_energy_eV_per_atom": -0.192, "structure_is_from": "the Materials Project"}, {"formula": "HfNi", "space_group": "Cmcm", "share_of_atoms": 0.25, "formation_energy_eV_per_atom": -0.5, "structure_is_from": "the Materials Project"}, {"formula": "Hf", "share_of_atoms": 0.188}], "energy_above_that_mixture_meV_per_atom": 138}, "notes_on_the_results": {"notes": ["The crystal's relaxation began in space group Pmmm with 8 atoms in the primitive cell, and didn't keep that symmetry.", "Against the structure on which the magnetic orders were first compared, the lowest one's relaxation strains the crystal by up to 9.9% and shifts atoms by up to 0.28 Å."]}, "run_times": {"relaxation_and_ground_state": ["The learned potential PET-OMat, first guess at the structure, which DFT may not use (8 atoms): 9 s on 4 vCPUs (Intel Xeon).", "r²SCAN single point, 10 runs: from 15 s (8 atoms, 378 k-points, light settings) to 53 s (8 atoms, 288 k-points, spin-polarised, light settings) on 4 vCPUs, summing to 5.9 min.", "r²SCAN single point, 16 runs (spin-polarised): from 16 s (8 atoms, 704 k-points) to 1.8 min (16 atoms, 352 k-points) on 16 vCPUs, summing to 12 min.", "r²SCAN relaxation, 10 runs (spin-polarised): from 18 s (8 atoms, 288 k-points, 5 steps) to 2.1 min (16 atoms, 320 k-points, 6 steps) on 16 vCPUs, summing to 12 min.", "r²SCAN single point, 10 runs (16 atoms, spin-polarised, light settings): from 2.4 min (189 k-points) to 8.4 min (180 k-points) on 16 vCPUs, summing to 44 min.", "r²SCAN single point, 2 runs (16 atoms, 180 k-points, spin-polarised, light settings): 4.9 min each on 32 vCPUs (Intel Xeon).", "r²SCAN single point, 6 runs (8 atoms, spin-polarised, light settings): from 74 s (288 k-points) to 1.9 min (384 k-points) on 4 vCPUs, summing to 10 min.", "r²SCAN single point with band energies (16 atoms, 336 k-points, bands at 239 k-points, spin-polarised): 2.6 min on 16 vCPUs (Intel Xeon).", "r²SCAN single point with density of states (16 atoms, 72 k-points, 576-point k-mesh for the density of states, spin-polarised): 45 s on 16 vCPUs (AMD EPYC).", "r²SCAN+SOC single point with density of states (16 atoms, 72 k-points, 576-point k-mesh for the density of states): 2.2 min on 16 vCPUs (AMD EPYC).", "Together these used 26 vCPU-hours."]}}